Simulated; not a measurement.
{"formula": "Ta4Cu3", "space_group": "P6/mmm", "property": "optical response and colour of a metal", "method": {"name": "r²SCAN", "program": "dft", "known_error": "In our tests on 21 metals, its reflectance near 633 nm missed the measured one by 4 percentage points in the median, but by 19 to 28 in copper, TiN and AuAl₂, and in an earlier test by 38 in VN."}, "notes": ["The spectrum is that of independent particles, without local fields or spin–orbit coupling. The free electrons' damping isn't calculated, but taken as 0.1 eV. The transitions between bands are smeared by 0.1 eV, and their lifetimes, which would smooth peaks and dips, are left out.", "A reflectance is a flat surface's at normal incidence, and the colour is that of its mirror reflection in daylight. They and ε are means over polarisations. The film is free-standing and has that mean ε, and the sunlight is AM1.5G. The sphere is far smaller than the wavelength, and a value for a range is a mean over photon energy. The dip is the lowest clear local minimum from 390 to 750 nm, and its place is only rough.", "r²SCAN puts the filled d bands of Cu too high, so any transitions from them begin too low, in a true metal by some tenths of an eV.", "The lowest plasmon is taken as the first energy at which ε₁ rises through zero with an ε₂ under 2, or under 5 if that zero is sharp. The strongest peak of energy loss can lie far higher. Over 8 eV ε₁ often grazes zero, so the plasmon can be many eV wide, and another zero could have counted. Its energy hasn't been tested against measurement."], "structure": {"cell": {"a": 4.926, "c": 5.043}, "sites": [["Ta", "2c", "1/3", "2/3", 0], ["Ta", "2e", 0, 0, 0.2425], ["Cu", "3g", 0.5, 0, 0.5]], "relaxed_in": "r²SCAN", "starting_structure": "a calculated one from the Alexandria database"}, "values": {"unscreened_plasma_energy_of_free_electrons_eV": 4.12, "least_unscreened_plasma_energy_over_polarisations_eV": 3.56, "polarisation_of_plasmon_and_onset": "along c", "lowest_plasmon_eV": 18.16, "interband_onset_eV": null, "reflectance_percent": {"450 nm": 59, "550 nm": 53, "633 nm": 53, "650 nm": 54}, "permittivity_at_633_nm": {"ε1": -1.9, "ε2": 17}, "dip_in_reflectance": {"wavelength_nm": 560, "reflectance_percent": 52}, "interband_ε2": {"0.5 eV": 133, "0.75 eV": 89, "1 eV": 55, "1.25 eV": 31, "1.5 eV": 24, "2 eV": 17, "3 eV": 15, "5 eV": 10}, "plasmonic_quality_−ε1/ε2_at_633_nm": 0.11, "colour_CIELAB": {"L*": 78, "a*": 1, "b*": -4, "C*": 4}, "sunlight_absorbed_by_an_opaque_piece_percent": 34, "daylight_through_a_10_nm_film_percent": 23, "width_of_hyperbolic_range_eV": 0.0, "absorption_of_a_small_sphere_in_water_um2_per_um3": {"400 to 700 nm": 14, "700 to 1350 nm": 4.1}, "mean_interband_ε2_from_800_to_2500_nm": 60}, "ground_state": {"method": "r²SCAN", "program": "dft", "energy_above_hull_meV_per_atom": 25, "magnetic_order": "none"}, "notes_on_the_results": {"notes": ["The DFT code found the electrons' ground state again for the spectrum, with its own PAW datasets, at the structure that an earlier build had relaxed. The spectrum's ε₁ includes, at each photon energy, the part from the empty bands above those that are summed, and from the atoms' cores where their datasets allow that.", "The free electrons' plasma energy is 4.12 eV (3.6 across c and 5.1 along c). The plasmon is given for light polarised along c, where the crystal conducts best. That polarisation's ε₁ first rises through zero at 1.99 eV, but with an ε₂ of 18 that is too damped to count as a plasmon. The lowest zero that is sharp, or has little loss, is the plasmon at 18.16 eV.", "Up to 8 eV, the mean ε₂ of the transitions between bands has a local peak of 21 at 2.6 eV. For light polarised along c, the ε₂ of the transitions between bands is already over 1 at 0.3 eV, the lowest energy that is looked at, so no onset is given. A clear window, in which it stays under 1 just above the plasmon, is looked for only where the plasmon lies under 5 eV.", "At 633 nm, depending on the polarisation, it reflects 54% across c and 51% along c, a contrast of 3 points.", "The absorption of a small sphere of it in water has no strong, clear peak between 0.5 and 5 eV, but rises to 46 μm² per μm³ by 5 eV. The sphere's plasmon needs ε₁ near −3.5 and a small ε₂.", "From 4.85 eV to 5.59 eV, ε₁ is negative for one polarisation and positive for another, and that is the widest of several such stretches. But to count as hyperbolic it has to be larger in size than ε₂ in both, and no such range is 0.05 eV wide. Within that stretch it comes nearest at 5.08 eV, where ε is 1.2 + 8.8i across c and −2.9 + 13i along c."]}, "run_times": {"this_property": ["r²SCAN single point with independent-particle optics (7 atoms, 9×9×9 k-mesh, 54 empty bands, k·p interpolation between the k-points): 20 s on 16 vCPUs (Intel Xeon)."]}}